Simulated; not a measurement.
{"formula": "RhIrBi6", "space_group": "P-1", "property": "electric field gradients and quadrupole couplings", "method": {"name": "r²SCAN+rVV10", "program": "dft", "known_error": "These runs use's own PAW data, which differ from the ground state's."}, "notes": ["Spin–orbit coupling is left out, which can move the gradients at and beside Ir and Bi. In our tests it moved some heavy elements' by next to nothing, and Bi's in Bi₂Se₃ by over half."], "caution": "Some of these results are doubtful; see the notes after them.", "values": {"sites": {"Rh": {"Vzz_1e21_V_per_m2": -3.93, "asymmetry": 0.22}, "Ir": {"Vzz_1e21_V_per_m2": -9.56, "asymmetry": 0.54, "isotope": "191Ir", "quadrupole_coupling_size_MHz": 189, "highest_NQR_line_MHz": 98.8}, "Bi1": {"Vzz_1e21_V_per_m2": -43.6, "asymmetry": 0.75, "Vzz_axis": "at 17° to its shortest bond (to Rh)", "isotope": "209Bi", "quadrupole_coupling_size_MHz": 445, "highest_NQR_line_MHz": 70.6}, "Bi2": {"Vzz_1e21_V_per_m2": -36.3, "asymmetry": 0.75, "Vzz_axis": "at 17° to its shortest bond (to Ir)", "isotope": "209Bi", "quadrupole_coupling_size_MHz": 370, "highest_NQR_line_MHz": 58.8}, "Bi3": {"Vzz_1e21_V_per_m2": -30.7, "asymmetry": 0.57, "Vzz_axis": "at 28° to its shortest bond (to Ir)", "isotope": "209Bi", "quadrupole_coupling_size_MHz": 314, "highest_NQR_line_MHz": 50.9}}}, "structure": {"cell": {"a": 5.679, "b": 6.627, "c": 6.957, "alpha": 72.22, "beta": 67.17, "gamma": 65.51}, "sites": [["Rh", "1a", 0, 0, 0], ["Ir", "1h", 0.5, 0.5, 0.5], ["Bi", "2i", 0.064, 0.4025, 0.8058], ["Bi", "2i", 0.2297, 0.9138, 0.3118], ["Bi", "2i", 0.4905, 0.7335, 0.7696]], "relaxed_in": "r²SCAN+rVV10", "starting_structure": "a calculated one from the Alexandria database"}, "ground_state": {"method": "r²SCAN+rVV10", "program": "dft", "energy_above_hull_meV_per_atom": 102, "magnetic_order": "none"}, "notes_on_the_results": {"notes": ["The gradients are for atoms at rest. Vzz is the tensor's principal value of largest size. A coupling is the size of eQVzz/h, for the isotope's tabulated quadrupole moment Q (Stone, IAEA, INDC(NDS)-0833, 2021, and for Bi arXiv:2503.19488). A site's number counts its element's sites in the structure's order.", "By Löwdin's projections in the DFT code, Bi1's p orbital along the axis of Vzz holds 1.14 electrons, and the two across it 0.98 each on average; Bi2's p orbital along the axis of Vzz holds 1.14 electrons, and the two across it 1.00 each on average; Bi3's p orbital along the axis of Vzz holds 1.12 electrons, and the two across it 1.01 each on average. These counts move charge from anions to cations, so they compare only between sites with like neighbours, and to about 0.03 electron. In our tests an imbalance of under 0.2 electron followed the gradient poorly.", "The gradient at Ir is less sure than the known error says.", "At Rh and Ir, a coarser mesh of k-points may change the gradient by up to a quarter, or by 0.04 × 10²¹ V/m² where it is small.", "The remaining notes are on the crystal's structure and ground state.", "The crystal lies 102 meV per atom above another structure of this formula, one from Alexandria in space group C2/m."]}, "run_times": {"this_property": ["r²SCAN+rVV10 single point with electric field gradients (8 atoms, 1,980 k-points): 5.6 min on 16 vCPUs (Intel Xeon).", "r²SCAN+rVV10 single point with electric field gradients on a coarser k-mesh as a check (8 atoms, 880 k-points): 2.7 min on 16 vCPUs (Intel Xeon).", "r²SCAN+rVV10 single point (8 atoms, 432 k-points): 26 s on 16 vCPUs (Intel Xeon).", "Together these used 2.3 vCPU-hours."]}}